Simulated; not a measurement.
{"formula": "Cs2SiH4F2", "space_group": "C2/m", "property": "electric field gradients and quadrupole couplings", "method": {"name": "r²SCAN", "program": "dft", "known_error": "In our tests on 74 crystals, 83 quadrupole couplings of various elements lay typically 10% from the measured ones, and within 25% four times in five, though small ones can be far off."}, "notes": ["The gradients are for atoms at rest. Vzz is the tensor's principal value of largest size. A coupling is the size of eQVzz/h, for the isotope's tabulated quadrupole moment Q (Stone, IAEA, INDC(NDS)-0833, 2021).", "Our tests had no ²H.", "The remaining notes are on the crystal's structure and ground state.", "The gap in r²SCAN is typically 20 to 30% too narrow, by our tests."], "structure": {"cell": {"a": 10.121, "b": 6.006, "c": 4.958, "beta": 92.89}, "sites": [["Cs", "4i", 0.3292, 0, 0.7232], ["Si", "2a", 0, 0, 0], ["H", "8j", 0.0595, 0.1863, 0.8172], ["F", "4i", 0.1498, 0, 0.2047]], "relaxed_in": "r²SCAN", "starting_structure": "a calculated one from the Alexandria database"}, "values": {"sites": {"Cs": {"Vzz_1e21_V_per_m2": -4.5, "asymmetry": 0.68, "Vzz_axis": "along b (towards a neighbouring F)", "isotope": "133Cs", "quadrupole_coupling_size_MHz": 0.373, "highest_NQR_line_MHz": 0.076}, "Si": {"Vzz_1e21_V_per_m2": 7.81, "asymmetry": 0.01}, "H": {"Vzz_1e21_V_per_m2": 0.96, "asymmetry": 0.1, "isotope": "2H", "quadrupole_coupling_size_MHz": 0.067, "highest_NQR_line_MHz": 0.052}, "F": {"Vzz_1e21_V_per_m2": 10.0, "asymmetry": 0.07}}}, "ground_state": {"method": "r²SCAN", "program": "dft", "energy_above_hull_meV_per_atom": 37, "magnetic_order": "none"}, "run_times": {"this_property": ["r²SCAN single point with electric field gradients (9 atoms, 240 k-points): 15 s on 4 vCPUs (Intel Xeon)."]}}